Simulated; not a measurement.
{"formula": "AgCuFe2O4", "space_group": "P-6m2", "property": "relaxed structure and formation energy", "method": {"name": "r²SCAN+U (U = 2.5 eV on Fe)", "program": "dft", "known_error": "On oxides and halides with a U in our tests, it missed measured formation enthalpies by 0.03 eV per atom and volumes by 1% on average. Its competing phases and elements may have used any of our builds. Put on one zero, their energies agreed within 0.13 meV per atom in nine of ten, but about one magnetic run in fifty ended in another state."}, "notes": ["A learned potential took the relaxation's first steps, and DFT finished it. No distortion of lower symmetry was looked for, except any that an order of spins or orbitals brings, so the crystal may be unstable against one.", "The hull is built from a list of measured and predicted phases of these elements, in the same method. Most of those were relaxed by a learned potential and then loosely by DFT, which in a few left the potential's cell as it was.", "The energies of the metals with a U, and of O₂, F₂ and Cl₂, each have a shift that is fitted to measured formation enthalpies.", "A label such as O1 counts that element's sites, in the structure's order.", "The formation energy is relative to fcc Ag, fcc Cu, Fe's fitted energy and O₂'s fitted energy.", "Our list of phases has no other structure of this formula, so none was compared.", "r²SCAN binds monovalent Cu in oxides too weakly against divalent Cu and the metal, by about 0.1 eV for each Cu atom in our test against measurement. So it makes Cu₂O unstable against CuO and Cu, though the real one is stable.", "Its gap is called direct or indirect in the zone of the magnetic cell, which is 4 times as large as the crystal's primitive cell and folds its bands.", "In our tests on oxides, the gap in r²SCAN with a U missed measured ones by 0.5 eV on average, and was about as often too wide as too narrow.", "r²SCAN+U can choose the wrong magnetic order, or give one to a crystal that really has none."], "caution": "Some of these results are doubtful; see the notes after them.", "values": {"formation_energy_eV_per_atom": -1.216, "energy_above_hull_meV_per_atom": 59, "band_gap_eV": 1.05, "gap_is_direct": false, "least_direct_gap_eV": 1.13, "density_g_per_cm3": 6.03, "volume_Å3_per_atom": 11.95, "magnetic_order": "antiferromagnetic", "kind_of_order_is_decided_in_this_method": true, "net_moment_μB_per_formula_unit": 0.0, "dimensions_of_bonding": 3, "is_polar": false, "nearest_neighbours_Å": {"Cu–O": 1.83, "Fe–O": 2.03, "Ag–O": 2.09}, "neighbours": {"Ag": "2 O at 2.09 Å (180° apart) and 6 Ag at 3.04 Å", "Cu": "2 O at 1.83 Å (180° apart)", "Fe": "6 O (3 at 2.03 and 3 at 2.04 Å) [FeO₆ octahedron, angles 83 to 97°]", "O1": "3 Fe at 2.03 Å and 1 Ag at 2.09 Å", "O2": "1 Cu at 1.83 Å and 3 Fe at 2.04 Å"}, "shortest_distances_of_other_pairs_Å": {"Cu–Cu": 3.04, "Fe–Fe": 3.04, "Cu–Fe": 3.35, "Ag–Fe": 3.57}, "lowest_mixture_of_other_formulas": [{"formula": "Fe2O3", "space_group": "R-3c", "share_of_atoms": 0.625, "formation_energy_eV_per_atom": -1.703, "structure_is_from": "the Materials Project"}, {"formula": "CuO", "space_group": "C2/c", "share_of_atoms": 0.25, "formation_energy_eV_per_atom": -0.845, "structure_is_from": "the Materials Project"}, {"formula": "Ag", "share_of_atoms": 0.125}], "energy_above_that_mixture_meV_per_atom": 59}, "structure": {"cell": {"a": 3.042, "c": 11.935}, "sites": [["Ag", "1a", 0, 0, 0], ["Cu", "1d", "1/3", "2/3", 0.5], ["Fe", "2i", "2/3", "1/3", 0.2606], ["O", "2g", 0, 0, 0.1749], ["O", "2h", "1/3", "2/3", 0.347]], "relaxed_in": "r²SCAN+U (U = 2.5 eV on Fe)", "before_relaxation": {"source": "a calculated one from the Open Quantum Materials Database", "space_group": "P-6m2", "cell": {"a": 3.025, "c": 12.038}, "sites": [["Ag", "1a", 0, 0, 0], ["Cu", "1d", "1/3", "2/3", 0.5], ["Fe", "2i", "2/3", "1/3", 0.2608], ["O", "2g", 0, 0, 0.1745], ["O", "2h", "1/3", "2/3", 0.3477]]}}, "notes_on_the_results": {"notes": ["Through its 6 O, Fe shares edges with 6 Fe. That count leaves out Ag and Cu.", "In its magnetic order, a distortion strains the crystal by up to 0.2%, which is averaged out in the structure that is given.", "Occupations of the d shells' natural orbitals, out of 1 for each spin, with U = 2.5 eV on Fe: Fe, majority 1.00 × 3, 0.99 × 2 and minority 0.28, 0.27, 0.09 × 2, 0.07."]}, "run_times": {"relaxation_and_ground_state": ["The learned potential PET-OMat, first guess at the structure, which DFT may not use (8 atoms): 9 s on 4 vCPUs (AMD EPYC).", "r²SCAN+U single point, 13 runs (spin-polarised): from 7 s (8 atoms, 192 k-points, light settings) to 27 s (16 atoms, 128 k-points, light settings) on 4 vCPUs (AMD EPYC), summing to 3.7 min.", "r²SCAN+U single point, 8 runs (spin-polarised): from 16 s (32 atoms, 64 k-points, light settings) to 71 s (32 atoms, 144 k-points) on 16 vCPUs (AMD EPYC), summing to 4.3 min.", "r²SCAN+U relaxation (8 atoms, 300 k-points, spin-polarised, 6 steps): 24 s on 4 vCPUs (AMD EPYC).", "r²SCAN+U relaxation, 3 runs (spin-polarised, 5 steps): from 20 s (16 atoms, 100 k-points) to 30 s (32 atoms, 24 k-points) on 16 vCPUs (AMD EPYC), summing to 77 s.", "r²SCAN+U single point (8 atoms, 192 k-points, light settings): 9 s on 4 vCPUs (AMD EPYC).", "r²SCAN+U single point with band energies, 2 runs (32 atoms, 144 k-points, spin-polarised): 68 s (bands at 21 k-points) and 81 s (bands at 60 k-points) on 16 vCPUs (AMD EPYC).", "Together these used 2.5 vCPU-hours."]}}